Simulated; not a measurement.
{"formula": "HoNi10Si2", "space_group": "P4/nmm", "property": "relaxed structure and formation energy", "method": {"name": "r²SCAN", "program": "our DFT code", "known_error": "On magnetic metals in our tests, it missed measured formation enthalpies by 0.08 eV per atom and volumes by 2% on average. Its competing phases and elements may have used any of our builds. Put on one zero, their energies agreed within 0.13 meV per atom in nine of ten, but about one magnetic run in fifty ended in another state."}, "notes": ["A learned potential took the relaxation's first steps, and DFT finished it. No distortion of lower symmetry was looked for, except any that an order of spins or orbitals brings, so the crystal may be unstable against one.", "The hull is built from a list of measured and predicted phases of these elements, in the same method. Most of those were relaxed by a learned potential and then loosely by DFT, which in a few left the potential's cell as it was.", "The states at the Fermi level are averaged over about 0.1 eV.", "A label such as Ni1 counts that element's sites, in the structure's order.", "The formation energy is relative to hcp Ho (taken without spin, though weak 5d moments would lower that metal by about 20 meV per atom in r²SCAN with 4f frozen), ferromagnetic fcc Ni and diamond Si.", "Our list of phases has no other structure of this formula, so none was compared.", "Ho is calculated as trivalent, with its 4f electrons held in the core, so their moment and levels are left out. Its PAW file is pslibrary's, regenerated with an added f projector that was set by agreement with VASP.", "Holding 4f in the core leaves false steps in formation energy from one lanthanide to the next. The energy above the hull mostly cancels these steps. A frozen 4f shell overstates the lanthanides' contraction."], "caution": "Some of these results are doubtful; see the notes after them.", "structure": {"origin_choice": 2, "cell": {"a": 8.085, "c": 4.625}, "sites": [["Ho", "2c", 0.25, 0.25, 0.2197], ["Ni", "4d", 0, 0, 0], ["Ni", "8i", 0.25, 0.0256, 0.7285], ["Ni", "8i", 0.25, 0.6034, 0.2381], ["Si", "4e", 0, 0, 0.5]], "relaxed_in": "r²SCAN", "before_relaxation": {"source": "a measured one from the Crystallography Open Database", "space_group": "P4/nmm", "origin_choice": 2, "cell": {"a": 8.176, "c": 4.657}, "sites": [["Ho", "2c", 0.25, 0.25, 0.2356], ["Ni", "4d", 0, 0, 0], ["Ni", "8i", 0.25, 0.0276, 0.7289], ["Ni", "8i", 0.25, 0.6029, 0.2373], ["Si", "4e", 0, 0, 0.5]]}}, "values": {"formation_energy_eV_per_atom": -0.423, "energy_above_hull_meV_per_atom": 11, "band_gap_eV": 0.0, "states_at_fermi_level_per_eV_per_atom": 0.74, "unenhanced_sommerfeld_coefficient_mJ_per_K2_per_mol_of_atoms": 1.75, "density_g_per_cm3": 8.88, "volume_Å3_per_atom": 11.63, "magnetic_order_without_4f_moments": "antiferromagnetic", "kind_of_order_is_decided_in_this_method": false, "net_moment_without_4f_moments_μB_per_formula_unit": 0.0, "dimensions_of_bonding": 3, "is_polar": false, "nearest_neighbours_Å": {"Ni–Si": 2.29, "Ni–Ni": 2.37, "Ho–Ni": 2.86}, "neighbours": {"Ho": "16 Ni at 2.86 to 3.03 Å and 4 Si at 3.14 Å", "Ni1": "2 Si at 2.31 Å, 8 Ni (4 at 2.39 and 4 at 2.45 Å) and 2 Ho at 3.03 Å", "Ni2": "2 Si at 2.29 Å, 8 Ni at 2.39 to 2.58 Å and 2 Ho at 2.91 and 2.97 Å", "Ni3": "11 Ni at 2.37 to 2.95 Å, 2 Si at 2.50 Å and 1 Ho at 2.86 Å", "Si": "10 Ni (4 at 2.29, 2 at 2.31 and 4 at 2.50 Å) and 2 Ho at 3.14 Å [icosahedron]"}, "lowest_mixture_of_other_formulas": [{"formula": "HoNi9Si2", "space_group": "I4_1/amd", "share_of_atoms": 0.923, "formation_energy_eV_per_atom": -0.47, "structure_is_by_analogy": true}, {"formula": "Ni", "share_of_atoms": 0.077}], "energy_above_that_mixture_meV_per_atom": 11}, "measured": ["Measured at an unlisted temperature: a = 8.176 Å and c = 4.657 Å (Kockelmann et al., The European Physical Journal B 30, 25, 2002; COD 1531718). The relaxed volume is 2.9% smaller. In the measured cell, the relaxed fractional coordinates put every atom within 0.08 Å of its measured place.", "Measured: volume 11.98 Å³/atom (diffraction)."], "notes_on_the_results": {"notes": ["The relaxed crystal is itself among the listed phases, one from the Materials Project, and the Materials Project or the COD lists a sample in its space group.", "The magnetic order is undecided, since the lowest states are too close to rank with confidence. Only some starts reach its moments, and DFT often gives such a metal moments that the real one lacks, so this one's may not be real. In the real crystal, ordered 4f spins can induce such weak moments, and set their order."]}, "run_times": {"relaxation_and_ground_state": ["The learned potential PET-OMat, first guess at the structure, which DFT may not use (26 atoms): 8 s on 4 vCPUs (AMD EPYC).", "Our DFT code, r²SCAN single point, 3 runs (26 atoms): from 30 s (128 k-points, light settings) to 36 s (45 k-points, spin-polarised) on 4 vCPUs (Intel Xeon), summing to 99 s.", "Our DFT code, r²SCAN single point, 41 runs: from 16 s to 3.8 min (both of those: 26 atoms, 108 k-points, spin-polarised, light settings) on 16 vCPUs (Intel Xeon), summing to 58 min.", "Our DFT code, r²SCAN relaxation, 5 runs (26 atoms, spin-polarised): from 46 s (128 k-points, 2 steps) to 2.6 min (300 k-points, 4 steps) on 16 vCPUs (Intel Xeon), summing to 7.0 min.", "Our DFT code, r²SCAN single point with band energies (26 atoms, 300 k-points, bands at 98 k-points, spin-polarised): 2.7 min on 16 vCPUs (Intel Xeon).", "Together these used 18 vCPU-hours."]}}